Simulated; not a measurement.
{"formula": "ErBiGeO5", "space_group": "Pbca", "property": "refractive index and optical absorption", "method": {"name": "r²SCAN by independent particles, moved to HSE06's gap, without excitons, local fields, phonons or spin–orbit coupling", "program": "our DFT code", "known_error": "We have no test with 4f electrons held in the core, and in our tests on 54 other crystals with direct gaps over 1.2 eV, it missed the refractive index measured below the gap by 3% on average."}, "notes": ["If p, d or f levels of Bi form a band edge, spin–orbit coupling mixes them, which can brighten a weak or forbidden transition, though not one that parity forbids, and can shrink the spread between polarisations. The 4f electrons of Er are held in the core, so every transition from or to them is missing, and the real crystal can absorb light below these onsets.", "The onsets share the error of HSE06's gap. In our tests on 56 compounds of Tl, Pb or Bi, HSE06 without spin–orbit coupling missed the measured gap by 0.5 eV on average, and was usually too wide.", "The remaining notes are on the crystal's structure and ground state.", "Er is calculated as trivalent, with its 4f electrons held in the core, so their moment and levels are left out. Its PAW file is pslibrary's, regenerated with an added f projector that was set by agreement with VASP.", "The gap in r²SCAN is usually too narrow, but the 4f levels that are left out, above all Pr's and Tb's, can really lie inside a wide gap, and make the real one narrower still.", "With spin–orbit coupling a gap in r²SCAN is usually too narrow, so it needn't be nearer the real one than the gap without.", "The ground state's values with spin–orbit coupling are our DFT code's without it, plus the changes that VASP finds in r²SCAN, since our DFT code can't add it with our PAW files that hold 4f electrons in the core."], "caution": "Some of these results are doubtful; see the notes after them.", "structure": {"cell": {"a": 5.31, "b": 15.246, "c": 10.957}, "sites": [["Er", "8c", 0.0109, 0.0531, 0.1412], ["Bi", "8c", 0.0425, 0.7369, 0.1461], ["Ge", "8c", 0.0069, 0.0958, 0.5971], ["O", "8c", 0.062, 0.1983, 0.6693], ["O", "8c", 0.1455, 0.5211, 0.8082], ["O", "8c", 0.1904, 0.6242, 0.0265], ["O", "8c", 0.1977, 0.5618, 0.5414], ["O", "8c", 0.2498, 0.6508, 0.2648]], "relaxed_in": "r²SCAN", "starting_structure": "a measured one from the Crystallography Open Database"}, "values": {"refractive_index_at_long_wavelengths": 2.01, "electronic_permittivity": 4.03, "refractive_index_at_589_nm": 2.05, "refractive_index_at_589_nm_by_polarisation": {"along a": 2.06, "along b": 2.05, "along c": 2.05}, "birefringence_at_long_wavelengths": 0.012, "birefringence_at_589_nm": 0.014, "abbe_number": 32, "onset_of_direct_absorption_at_1_per_μm_eV": 5.01, "onset_above_band_gap_eV": 0.2, "onset_of_direct_absorption_at_10_per_μm_eV": 5.18, "direct_absorption_at_589_nm_per_μm": 0, "efficiency_of_an_ideal_solar_cell_0.5_μm_thick_by_direct_absorption_percent": 0.0}, "ground_state": {"method": "r²SCAN", "program": "our DFT code", "energy_above_hull_meV_per_atom": 0, "magnetic_order_without_4f_moments": "none"}, "notes_on_the_results": {"notes": ["Every transition is moved up by 0.78 eV, which makes the least direct gap 4.87 eV, as in HSE06. The band gap in HSE06 is 4.81 eV, and without phonons nothing is absorbed between the two.", "The transition across r²SCAN's least direct gap, at Γ, is weak: its Kane energy 2|p|²/m is 0.04 eV, as a mean over polarisations (0.00 along a, 0.00 along b and 0.11 along c). The first transition at that point whose mean Kane energy is 1 eV or more lies 0.11 eV higher.", "Some polarisation reaches 1 per μm at 4.97 eV, and at 5.09 eV all of them do, a spread of 0.12 eV. By axis, it is first reached at 5.09 eV along a, 4.97 eV along b and 5.08 eV along c.", "Up to 12 eV, the mean ε₂, smoothed by 0.1 eV, has a peak of 5.5 at 7.4 eV.", "Spin–orbit coupling, which is left out, narrows the least direct gap by an estimated 0.26 eV, and may move the onsets by as much.", "The remaining notes are on the crystal's structure and ground state.", "The ground state's band edges weren't searched for again with spin–orbit coupling, so its gap with that may be too wide."]}, "run_times": {"this_property": ["Our DFT code, HSE06 single point with band energies (64 atoms, 6 k-points, bands at 9 k-points): 11 min on 32 vCPUs (AMD EPYC).", "Our DFT code, r²SCAN single point with independent-particle optics (64 atoms, 24 k-points, 12-point k-mesh for the optics, 509 bands, k·p interpolation between the k-points): 2.4 min on 16 vCPUs (AMD EPYC).", "Our DFT code, r²SCAN single point with independent-particle optics (64 atoms, 24 k-points, 1 k-point for the optics, 149 empty bands): 74 s on 16 vCPUs (AMD EPYC).", "Together these used 6.6 vCPU-hours."]}}